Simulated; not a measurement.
{"formula": "MnAuTe4", "space_group": "P2/m", "property": "plasma frequency and Fermi velocity", "method": {"name": "r²SCAN+rVV10", "program": "The DFT code and BoltzTraP2 26.3.1", "known_error": "In our tests on 28 metals, its plasma frequencies missed the measured ones by 13% in the median and were mostly too high, most of all in the magnets Fe and FeSn, at 1.7 and 2.6 times the measured."}, "notes": ["BoltzTraP2 interpolated the bands from 927 irreducible k-points. The sums over the Fermi surface are at 300 K, without spin–orbit coupling. The plasma frequency is Drude's, unscreened. All electrons are taken to have one mean free path λ, which isn't calculated. Correlations that make electrons heavier are left out.", "These are the figures of the magnetic order that is given, and can change much with that order.", "The remaining notes are on the crystal's structure and ground state.", "r²SCAN+rVV10 can give a metal moments that are too large, or that the real one lacks, and can choose the wrong order."], "structure": {"cell": {"a": 5.497, "b": 4.067, "c": 7.427, "beta": 90.36}, "sites": [["Mn", "1a", 0, 0, 0], ["Au", "1f", 0, 0.5, 0.5], ["Te", "2m", 0.2336, 0, 0.3365], ["Te", "2n", 0.3091, 0.5, 0.873]], "relaxed_in": "r²SCAN+rVV10", "starting_structure": "a calculated one, made by putting other elements into a structure from the Materials Project or the Crystallography Open Database and relaxing it with the learned potential PET-OMat"}, "values": {"plasma_frequency_eV": 3.02, "rms_fermi_velocity_1e5_m_per_s": 5.64, "resistivity_times_mean_free_path_1e-16_ohm_m2": 32.2, "lowest_plasma_frequency_eV": 2.71, "highest_plasma_frequency_eV": 3.31, "resistivity_times_mean_free_path_along_best_axis_1e-16_ohm_m2": 27.0, "resistivity_times_mean_free_path_along_worst_axis_1e-16_ohm_m2": 37.1, "spin_polarisation_of_current_percent": 83}, "ground_state": {"method": "r²SCAN+rVV10", "program": "dft", "energy_above_hull_meV_per_atom": 13, "magnetic_order": "ferromagnetic"}, "notes_on_the_results": {"notes": ["The plasma frequency is 3.31 eV at 9° from a, 3.00 along b and 2.71 at 9° from the normal to the ab plane, with a root mean square of 3.02.", "The resistivity times λ is 27.0 × 10⁻¹⁶ Ω m² at 8° from a, 34.3 along b and 37.1 at 8° from the normal to the ab plane, with a harmonic mean of 32.2.", "The mean plasma frequency is 2.89 eV for the majority spin and 0.87 eV for the minority spin, which add in squares. In these sums the two spins have 0.27 and 0.03 states per eV and atom, with root-mean-square velocities of 5.69 and 5.20 × 10⁵ m/s. With one relaxation time, the current's spin polarisation is 83%, in favour of the majority spin."]}, "run_times": {"this_property": ["r²SCAN+rVV10 single point with band energies, 6 runs (6 atoms, 560 k-points, spin-polarised): from 19 s (bands at 126 k-points) to 28 s (bands at 463 k-points) on 16 vCPUs (AMD EPYC), summing to 2.4 min.", "BoltzTraP2, band interpolation and Boltzmann transport, 3 runs (6 atoms, 7 bands): from 6 s (126 irreducible k-points) to 8 s (927 irreducible k-points) on 4 vCPUs (Intel Xeon), summing to 21 s.", "Together these used 40 vCPU-minutes."]}}